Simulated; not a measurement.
{"material": "TiN(001) on LaAlO₃(10−10) (rhombohedral perovskite structure)", "family": "metal films on oxides and halides", "design": {"metal": "TiN(001)", "substrate": "LaAlO3(10-10)"}, "interface": "TiN(001) on LaAlO₃(10−10) (rhombohedral perovskite structure)", "metal_structure": "rock salt", "model": "A clean film on a clean face, at 0 K. It is strained to a common cell with at least six of its atoms to a layer, and never to a smaller one or a multiple of that, even where the two lattices match, so it usually meets the face at many different sites. The work of adhesion is the work to part them, or twice the metal's surface energy if that is less. The contact angle follows from it by the Young–Dupré equation.", "method": "r²SCAN+rVV10 with PAW at 450 eV, in the DFT code. The learned potential PET-MAD searched for the face's reconstruction and the film's placing, and DFT relaxed the lowest that it found, with the ceramic's lower half held and the film's outer layers rigid. There is no dipole correction. Each material's crystal and surface energy, and an insulator's band edges, were calculated once beforehand, and aren't among this design's timed runs.", "check_against_measurements": {"summary": "The work of adhesion was compared with published wetting, mostly read at second hand (Harding 1970, Ogino 1973, Li 1992, Gladkikh 2015, and others). Nearly all is of liquid drops, whose works were divided by 0.78, the median ratio of the liquids' measured tensions to the calculated surface energies. On 46 pairs, changes were 0.73 J/m² off, against 0.84 for predicting none, but changes of substrate alone were no better than predicting none, and Fe, Co and Ni on silica came out about 1 J/m² too low. So the least change is supported only for a change of metal. A single contact angle, fitted to all pairs, does better, at 0.60. Pairs that reacted in the laboratory were left out, though some are allowed here, such as Ti on MgO. The angle was not scored, and the height and the barrier are unchecked. Three pairs that were found later, on Y₂O₃ and BaTiO₃, were missed by 0.4 to 0.6 J/m², and leave those figures nearly as they are. Only 16 of the listed crystals were compared, so the rest are unchecked, as are films of Sb, Bi and compounds.", "properties": {"work of adhesion": {"bar": "missed, with an error in a change of 0.73 J/m² where at most 0.45 was allowed, and 73% of signs right where 80% were needed", "least_change_taken_as_resolved": "0.8 J/m²"}}, "failed": {"a work of adhesion's change between two substrates": "an error in a change of 0.68 J/m², against a bar of 0.45 and 0.60 for predicting no change"}}, "warnings": ["A barrier below about 1 eV may be no barrier at all, since r²SCAN's Fermi level stops near its own conduction edge, which lies up to 0.8 eV below HSE06's.", "The film is perfectly ordered, and none of its elements is let gather at a face. Its contact angle is only formal.", "To fit the cell, the film is strained by over 7% in one direction, far more than a thick film would hold. The work to part is that strained film's, while the metal's surface energy, which sets the contact angle and caps the work of adhesion, is the unstrained one."], "work_of_adhesion_J_per_m2": 1.01, "work_to_part_J_per_m2": 1.01, "work_to_part_before_sides_relax_J_per_m2": 1.35, "work_to_part_by_PET_MAD_J_per_m2": 0.84, "contact_angle_degrees": 116, "metal_surface_energy_J_per_m2": 1.78, "ceramic_surface_energy_mean_of_both_faces_J_per_m2": 1.86, "first_layer_above_highest_ceramic_atom_angstrom": 2.01, "first_layer_to_nearest_ceramic_atom": {"N–O": {"least_angstrom": 2.7, "mean_angstrom": 2.99}, "N–La": {"least_angstrom": 2.66, "mean_angstrom": 3.68}, "N–Al": {"least_angstrom": 3.17, "mean_angstrom": 3.92}, "Ti–O": {"least_angstrom": 1.98, "mean_angstrom": 3.1}, "Ti–La": {"least_angstrom": 3.29, "mean_angstrom": 3.75}, "Ti–Al": {"least_angstrom": 3.32, "mean_angstrom": 3.97}}, "in_the_top_angstrom_of_a_cell_of_the_bare_face": "2 O and 2 La", "area_angstrom2": 140.0, "film_principal_strains": [0.0543, -0.0702], "angle_as_laid_between_film_shortest_in_plane_bond_and_face_shortest_repeat_degrees": 11.5, "k_mesh": [3, 2, 1], "electron_barrier_with_HSE06_edges_eV": 0.96, "ceramic_HSE06_gap_on_its_mesh_eV": 5.29, "barrier_range_over_the_middle_atoms_eV": 0.36, "barrier_definition": "The bulk's HSE06 conduction edge, lined up on the electrostatic potential at the slab's middle atoms, less the slab's r²SCAN+rVV10 Fermi level. The range is the span of those atoms' line-ups. That span is between single sites of a thin, relaxed slab, and isn't the mean's error. In 173 test designs the innermost atoms alone moved the mean by at most about 0.25 eV.", "bulk_HSE06_and_r2SCAN_edges_seconds_on_16_CPUs": 36, "crystals": ["LaAlO₃ is indexed in R-3c, with a = 5.353 Å, c = 13.077 Å, as DFT relaxed it. It started from the Crystallography Open Database's entry 1521190, which PET-MAD relaxed first."], "structure_relaxed_by_PET_MAD": {"cell_angstrom": [[-4.056, 9.908, 0.0], [-12.102, -4.954, 0.0], [0.0, 0.0, 29.044]], "elements": ["O", "O", "O", "O", "O", "O", "La", "La", "La", "La", "Al", "Al", "Al", "Al", "O", "O", "O", "O", "O", "O", "O", "O", "O", "O", "O", "O", "La", "La", "La", "La", "Al", "Al", "Al", "Al", "O", "O", "O", "O", "O", "O", "O", "O", "O", "O", "O", "O", "La", "La", "La", "La", "Al", "Al", "Al", "Al", "O", "O", "O", "O", "O", "O", "O", "O", "O", "O", "O", "O", "La", "La", "La", "La", "Al", "Al", "Al", "Al", "O", "O", "O", "O", "O", "O", "O", "O", "O", "O", "O", "O", "La", "La", "La", "La", "Al", "Al", "Al", "Al", "O", "O", "O", "O", "O", "O", "O", "O", "O", "O", "O", "O", "La", "La", "La", "La", "Al", "Al", "Al", "Al", "O", "O", "O", "O", "O", "O", "Ti", "Ti", "Ti", "Ti", "Ti", "Ti", "Ti", "Ti", "Ti", "Ti", "Ti", "Ti", "Ti", "Ti", "Ti", "Ti", "N", "N", "N", "N", "N", "N", "N", "N", "N", "N", "N", "N", "N", "N", "N", "N", "Ti", "Ti", "Ti", "Ti", "Ti", "Ti", "Ti", "Ti", "Ti", "Ti", "Ti", "Ti", "Ti", "Ti", "Ti", "Ti", "N", "N", "N", "N", "N", "N", "N", "N", "N", "N", "N", "N", "N", "N", "N", "N", "Ti", "Ti", "Ti", "Ti", "Ti", "Ti", "Ti", "Ti", "Ti", "Ti", "Ti", "Ti", "Ti", "Ti", "Ti", "Ti", "N", "N", "N", "N", "N", "N", "N", "N", "N", "N", "N", "N", "N", "N", "N", "N", "Ti", "Ti", "Ti", "Ti", "Ti", "Ti", "Ti", "Ti", "Ti", "Ti", "Ti", "Ti", "Ti", "Ti", "Ti", "Ti", "N", "N", "N", "N", "N", "N", "N", "N", "N", "N", "N", "N", "N", "N", "N", "N"], "positions_angstrom": [[-9.143, -3.412, 5.501], [-11.171, 1.542, 5.501], [-4.887, 3.45, 5.5], [-6.915, 8.405, 5.5], [-2.165, 1.704, 6.619], [-4.193, 6.659, 6.619], [-11.232, 6.929, 6.414], [-9.204, 1.975, 6.414], [-1.154, -0.43, 6.414], [-3.182, 4.524, 6.414], [-4.099, -1.662, 6.667], [-6.127, 3.293, 6.667], [-14.195, 5.744, 6.666], [-12.167, 0.79, 6.666], [-8.427, -0.256, 6.62], [-10.455, 4.698, 6.62], [-12.676, -0.862, 6.94], [-14.704, 4.093, 6.94], [-5.618, -0.837, 6.94], [-7.646, 4.117, 6.94], [-6.52, 1.701, 7.312], [-8.548, 6.655, 7.312], [-11.534, -3.302, 7.31], [-13.562, 1.652, 7.31], [-11.018, 1.032, 8.05], [-13.046, 5.987, 8.05], [-4.028, 1.285, 8.011], [-6.056, 6.24, 8.011], [-10.05, -1.262, 8.011], [-12.078, 3.692, 8.011], [-1.026, 2.49, 7.869], [-3.054, 7.444, 7.869], [-7.066, -0.016, 7.87], [-9.094, 4.938, 7.87], [-3.108, -1.03, 8.05], [-5.136, 3.924, 8.05], [-7.554, -1.738, 8.636], [-9.582, 3.216, 8.636], [-2.582, 3.373, 8.636], [-4.61, 8.328, 8.636], [-1.46, 0.888, 8.992], [-3.488, 5.842, 8.992], [-8.498, 0.82, 8.993], [-10.526, 5.774, 8.993], [-5.961, 0.223, 9.473], [-7.989, 5.178, 9.473], [-11.146, -4.558, 9.594], [-13.174, 0.396, 9.594], [-9.148, 7.82, 9.595], [-7.12, 2.866, 9.595], [-12.11, 6.608, 9.596], [-10.082, 1.654, 9.596], [-2.006, -0.817, 9.596], [-4.034, 4.137, 9.596], [-12.173, -1.861, 9.473], [-14.201, 3.093, 9.473], [-4.518, 2.408, 10.194], [-6.546, 7.362, 10.194], [-9.612, -2.408, 10.194], [-11.64, 2.546, 10.194], [-10.6, 0.062, 10.468], [-12.571, 5.023, 10.496], [-3.476, -0.041, 10.501], [-5.515, 4.906, 10.464], [-2.989, 4.354, 11.208], [-5.0, 9.335, 11.147], [-8.03, -0.378, 11.007], [-10.012, 4.57, 10.988], [-1.969, 2.096, 11.007], [-3.963, 7.05, 10.997], [-5.051, 0.812, 11.055], [-7.076, 5.766, 11.055], [-11.109, -1.64, 11.062], [-13.13, 3.309, 11.051], [-7.135, -2.686, 11.156], [-9.19, 2.211, 11.218], [-11.651, -3.322, 11.745], [-13.697, 1.616, 11.702], [-6.634, 1.626, 11.721], [-8.609, 6.653, 11.691], [-5.537, -0.748, 12.01], [-7.609, 4.193, 11.985], [-12.573, -0.863, 12.036], [-14.554, 4.135, 11.908], [-10.033, -1.388, 12.618], [-12.059, 3.514, 12.676], [-3.063, -1.247, 12.641], [-5.107, 3.709, 12.576], [-13.118, 6.151, 12.636], [-11.157, 1.198, 12.603], [-16.115, 4.911, 12.694], [-14.111, -0.003, 12.856], [-6.036, -2.457, 12.731], [-8.09, 2.518, 12.828], [-4.115, 1.418, 12.643], [-6.133, 6.274, 12.648], [-8.624, 0.771, 13.495], [-10.537, 5.736, 13.249], [-1.548, 0.776, 13.409], [-3.611, 5.699, 13.504], [-2.421, 3.301, 13.763], [-4.355, 8.258, 13.483], [-7.481, -1.675, 13.675], [-9.509, 3.322, 13.775], [-6.703, 2.805, 14.06], [-8.818, 7.725, 14.083], [-12.009, -2.279, 14.175], [-14.034, 3.008, 14.272], [-6.036, 0.442, 14.164], [-8.036, 5.556, 14.267], [-8.995, -0.877, 13.989], [-10.988, 4.203, 13.94], [-2.96, 1.656, 14.0], [-4.957, 6.714, 13.928], [-10.922, -4.375, 14.052], [-12.956, 0.859, 14.1], [-3.927, 0.759, 15.131], [-6.152, 6.831, 15.147], [-10.037, -1.582, 15.174], [-12.249, 4.478, 15.081], [-12.104, 4.638, 17.056], [-14.88, 4.981, 17.262], [-17.634, 5.237, 17.301], [-6.047, 7.093, 17.083], [-8.825, 7.452, 17.259], [-11.579, 7.726, 17.288], [-14.32, 8.107, 17.141], [-17.146, 8.377, 17.366], [-19.91, 8.663, 17.328], [-8.266, 10.555, 17.127], [-11.088, 10.854, 17.371], [-13.859, 11.148, 17.33], [-16.659, 11.414, 17.298], [-15.395, 1.804, 17.354], [-10.603, 13.889, 17.316], [-9.344, 4.275, 17.343], [-13.778, 3.2, 17.052], [-16.5, 3.535, 17.111], [-7.164, 8.812, 17.2], [-7.726, 5.665, 17.07], [-10.447, 6.017, 17.096], [-13.221, 6.354, 17.19], [-16.005, 6.688, 17.046], [-18.737, 6.995, 17.168], [-9.448, 12.235, 17.162], [-9.95, 9.161, 17.055], [-12.684, 9.486, 17.175], [-15.507, 9.77, 17.18], [-18.291, 10.044, 17.157], [-4.9, 5.376, 17.185], [-12.235, 12.521, 17.157], [-10.958, 2.91, 17.156], [-10.981, 2.945, 19.316], [-13.731, 3.259, 19.269], [-16.51, 3.543, 19.301], [-4.924, 5.416, 19.327], [-7.685, 5.729, 19.278], [-10.463, 6.019, 19.292], [-13.228, 6.333, 19.289], [-15.983, 6.659, 19.288], [-18.778, 6.94, 19.32], [-7.178, 8.804, 19.295], [-9.929, 9.134, 19.29], [-12.726, 9.422, 19.322], [-15.496, 9.739, 19.327], [-18.282, 10.057, 19.346], [-9.44, 12.207, 19.324], [-12.233, 12.534, 19.347], [-12.097, 4.635, 19.261], [-14.865, 4.949, 19.272], [-17.633, 5.249, 19.295], [-6.044, 7.106, 19.274], [-8.815, 7.422, 19.274], [-11.582, 7.729, 19.289], [-14.355, 8.046, 19.286], [-17.135, 8.352, 19.319], [-19.918, 8.658, 19.312], [-8.302, 10.517, 19.28], [-11.083, 10.829, 19.321], [-13.868, 11.14, 19.312], [-16.651, 11.449, 19.296], [-15.371, 1.843, 19.312], [-10.598, 13.921, 19.302], [-9.323, 4.319, 19.31], [-12.088, 4.635, 21.431], [-14.864, 4.945, 21.431], [-17.64, 5.254, 21.431], [-6.037, 7.112, 21.431], [-8.813, 7.422, 21.431], [-11.589, 7.731, 21.431], [-14.365, 8.041, 21.431], [-17.142, 8.351, 21.431], [-19.918, 8.66, 21.431], [-8.314, 10.518, 21.431], [-11.09, 10.828, 21.431], [-13.866, 11.137, 21.431], [-16.643, 11.447, 21.431], [-15.363, 1.848, 21.431], [-10.591, 13.924, 21.431], [-9.312, 4.325, 21.431], [-13.725, 3.242, 21.431], [-16.502, 3.551, 21.431], [-7.175, 8.815, 21.431], [-7.674, 5.719, 21.431], [-10.45, 6.028, 21.431], [-13.226, 6.338, 21.431], [-16.003, 6.648, 21.431], [-18.779, 6.957, 21.431], [-9.453, 12.221, 21.431], [-9.952, 9.125, 21.431], [-12.728, 9.434, 21.431], [-15.504, 9.744, 21.431], [-18.28, 10.054, 21.431], [-4.898, 5.409, 21.431], [-12.229, 12.531, 21.431], [-10.949, 2.932, 21.431], [-10.949, 2.932, 23.544], [-13.725, 3.242, 23.544], [-16.502, 3.551, 23.544], [-4.898, 5.409, 23.544], [-7.674, 5.719, 23.544], [-10.45, 6.028, 23.544], [-13.227, 6.338, 23.544], [-16.003, 6.648, 23.544], [-18.779, 6.957, 23.544], [-7.175, 8.815, 23.544], [-9.952, 9.125, 23.544], [-12.728, 9.434, 23.544], [-15.504, 9.744, 23.544], [-18.28, 10.054, 23.544], [-9.453, 12.221, 23.544], [-12.229, 12.531, 23.544], [-12.088, 4.635, 23.544], [-14.864, 4.945, 23.544], [-17.64, 5.254, 23.544], [-6.037, 7.112, 23.544], [-8.813, 7.422, 23.544], [-11.589, 7.731, 23.544], [-14.365, 8.041, 23.544], [-17.142, 8.351, 23.544], [-19.918, 8.66, 23.544], [-8.314, 10.518, 23.544], [-11.09, 10.828, 23.544], [-13.866, 11.137, 23.544], [-16.643, 11.447, 23.544], [-15.363, 1.848, 23.544], [-10.591, 13.924, 23.544], [-9.312, 4.325, 23.544]]}, "structure_relaxed_by_DFT": {"cell_angstrom": [[-4.056, 9.908, 0.0], [-12.102, -4.954, 0.0], [0.0, 0.0, 29.044]], "elements": ["O", "O", "O", "O", "O", "O", "La", "La", "La", "La", "Al", "Al", "Al", "Al", "O", "O", "O", "O", "O", "O", "O", "O", "O", "O", "O", "O", "La", "La", "La", "La", "Al", "Al", "Al", "Al", "O", "O", "O", "O", "O", "O", "O", "O", "O", "O", "O", "O", "La", "La", "La", "La", "Al", "Al", "Al", "Al", "O", "O", "O", "O", "O", "O", "O", "O", "O", "O", "O", "O", "La", "La", "La", "La", "Al", "Al", "Al", "Al", "O", "O", "O", "O", "O", "O", "O", "O", "O", "O", "O", "O", "La", "La", "La", "La", "Al", "Al", "Al", "Al", "O", "O", "O", "O", "O", "O", "O", "O", "O", "O", "O", "O", "La", "La", "La", "La", "Al", "Al", "Al", "Al", "O", "O", "O", "O", "O", "O", "Ti", "Ti", "Ti", "Ti", "Ti", "Ti", "Ti", "Ti", "Ti", "Ti", "Ti", "Ti", "Ti", "Ti", "Ti", "Ti", "N", "N", "N", "N", "N", "N", "N", "N", "N", "N", "N", "N", "N", "N", "N", "N", "Ti", "Ti", "Ti", "Ti", "Ti", "Ti", "Ti", "Ti", "Ti", "Ti", "Ti", "Ti", "Ti", "Ti", "Ti", "Ti", "N", "N", "N", "N", "N", "N", "N", "N", "N", "N", "N", "N", "N", "N", "N", "N", "Ti", "Ti", "Ti", "Ti", "Ti", "Ti", "Ti", "Ti", "Ti", "Ti", "Ti", "Ti", "Ti", "Ti", "Ti", "Ti", "N", "N", "N", "N", "N", "N", "N", "N", "N", "N", "N", "N", "N", "N", "N", "N", "Ti", "Ti", "Ti", "Ti", "Ti", "Ti", "Ti", "Ti", "Ti", "Ti", "Ti", "Ti", "Ti", "Ti", "Ti", "Ti", "N", "N", "N", "N", "N", "N", "N", "N", "N", "N", "N", "N", "N", "N", "N", "N"], "positions_angstrom": [[-9.143, -3.412, 5.501], [-11.171, 1.542, 5.501], [-4.887, 3.45, 5.5], [-6.915, 8.405, 5.5], [-2.165, 1.704, 6.619], [-4.193, 6.659, 6.619], [-11.232, 6.929, 6.414], [-9.204, 1.975, 6.414], [-1.154, -0.43, 6.414], [-3.182, 4.524, 6.414], [-4.099, -1.662, 6.667], [-6.127, 3.293, 6.667], [-14.195, 5.744, 6.666], [-12.167, 0.79, 6.666], [-8.427, -0.256, 6.62], [-10.455, 4.698, 6.62], [-12.676, -0.862, 6.94], [-14.704, 4.093, 6.94], [-5.618, -0.837, 6.94], [-7.646, 4.117, 6.94], [-6.52, 1.701, 7.312], [-8.548, 6.655, 7.312], [-11.534, -3.302, 7.31], [-13.562, 1.652, 7.31], [-11.018, 1.032, 8.05], [-13.046, 5.987, 8.05], [-4.028, 1.285, 8.011], [-6.056, 6.24, 8.011], [-10.05, -1.262, 8.011], [-12.078, 3.692, 8.011], [-1.026, 2.49, 7.869], [-3.054, 7.444, 7.869], [-7.066, -0.016, 7.87], [-9.094, 4.938, 7.87], [-3.108, -1.03, 8.05], [-5.136, 3.924, 8.05], [-7.554, -1.738, 8.636], [-9.582, 3.216, 8.636], [-2.582, 3.373, 8.636], [-4.61, 8.328, 8.636], [-1.46, 0.888, 8.992], [-3.488, 5.842, 8.992], [-8.498, 0.82, 8.993], [-10.526, 5.774, 8.993], [-5.961, 0.223, 9.473], [-7.989, 5.178, 9.473], [-11.146, -4.558, 9.594], [-13.174, 0.396, 9.594], [-9.148, 7.82, 9.595], [-7.12, 2.866, 9.595], [-12.11, 6.608, 9.596], [-10.082, 1.654, 9.596], [-2.006, -0.817, 9.596], [-4.034, 4.137, 9.596], [-12.173, -1.861, 9.473], [-14.201, 3.093, 9.473], [-4.518, 2.408, 10.194], [-6.546, 7.362, 10.194], [-9.612, -2.408, 10.194], [-11.64, 2.546, 10.194], [-10.606, 0.066, 10.468], [-12.567, 5.028, 10.498], [-3.472, -0.046, 10.51], [-5.517, 4.902, 10.457], [-2.978, 4.347, 11.194], [-4.986, 9.325, 11.134], [-8.036, -0.383, 11.046], [-10.018, 4.561, 11.03], [-1.979, 2.092, 11.048], [-3.972, 7.043, 11.044], [-5.048, 0.815, 11.073], [-7.077, 5.772, 11.07], [-11.107, -1.645, 11.078], [-13.124, 3.311, 11.067], [-7.131, -2.675, 11.15], [-9.184, 2.222, 11.199], [-11.656, -3.338, 11.712], [-13.7, 1.604, 11.673], [-6.646, 1.64, 11.688], [-8.617, 6.668, 11.669], [-5.544, -0.741, 12.011], [-7.616, 4.196, 11.976], [-12.576, -0.871, 12.033], [-14.554, 4.138, 11.901], [-10.012, -1.401, 12.603], [-12.03, 3.509, 12.651], [-3.046, -1.242, 12.719], [-5.105, 3.726, 12.603], [-13.094, 6.134, 12.701], [-11.143, 1.201, 12.636], [-16.106, 4.924, 12.68], [-14.096, 0.004, 12.854], [-6.024, -2.454, 12.725], [-8.077, 2.52, 12.822], [-4.113, 1.448, 12.626], [-6.114, 6.286, 12.631], [-8.628, 0.766, 13.458], [-10.529, 5.732, 13.237], [-1.556, 0.793, 13.372], [-3.613, 5.717, 13.461], [-2.448, 3.316, 13.755], [-4.376, 8.273, 13.467], [-7.484, -1.682, 13.657], [-9.525, 3.295, 13.751], [-6.693, 2.8, 14.048], [-8.829, 7.734, 14.087], [-12.017, -2.29, 14.242], [-14.05, 3.028, 14.347], [-6.027, 0.411, 14.225], [-8.036, 5.562, 14.352], [-8.992, -0.878, 13.982], [-10.984, 4.202, 13.945], [-2.966, 1.665, 13.996], [-4.951, 6.725, 13.935], [-10.937, -4.367, 14.052], [-12.946, 0.865, 14.083], [-3.906, 0.702, 15.077], [-6.185, 6.885, 15.094], [-10.05, -1.562, 15.143], [-12.291, 4.542, 15.003], [-12.132, 4.65, 17.023], [-14.889, 5.022, 17.191], [-17.658, 5.22, 17.239], [-6.067, 7.109, 17.056], [-8.83, 7.491, 17.186], [-11.601, 7.712, 17.227], [-14.343, 8.104, 17.128], [-17.161, 8.395, 17.304], [-19.93, 8.658, 17.262], [-8.285, 10.55, 17.111], [-11.104, 10.865, 17.307], [-13.88, 11.144, 17.269], [-16.674, 11.418, 17.225], [-15.431, 1.789, 17.281], [-10.617, 13.888, 17.246], [-9.382, 4.26, 17.273], [-13.796, 3.212, 16.99], [-16.521, 3.548, 17.067], [-7.181, 8.814, 17.172], [-7.744, 5.672, 17.009], [-10.468, 6.029, 17.047], [-13.239, 6.361, 17.157], [-16.024, 6.698, 16.986], [-18.762, 6.998, 17.126], [-9.467, 12.232, 17.115], [-9.968, 9.169, 16.992], [-12.707, 9.488, 17.147], [-15.527, 9.772, 17.148], [-18.313, 10.044, 17.134], [-4.921, 5.376, 17.138], [-12.256, 12.522, 17.135], [-10.978, 2.912, 17.102], [-11.001, 2.946, 19.268], [-13.737, 3.275, 19.186], [-16.53, 3.543, 19.245], [-4.945, 5.413, 19.28], [-7.692, 5.742, 19.199], [-10.482, 6.02, 19.231], [-13.24, 6.334, 19.257], [-15.985, 6.674, 19.222], [-18.802, 6.936, 19.271], [-7.192, 8.804, 19.265], [-9.932, 9.145, 19.225], [-12.749, 9.417, 19.276], [-15.511, 9.75, 19.28], [-18.294, 10.066, 19.294], [-9.453, 12.216, 19.274], [-12.245, 12.542, 19.295], [-12.11, 4.645, 19.209], [-14.885, 4.954, 19.216], [-17.645, 5.259, 19.234], [-6.058, 7.114, 19.224], [-8.835, 7.424, 19.216], [-11.593, 7.738, 19.23], [-14.37, 8.05, 19.244], [-17.156, 8.355, 19.262], [-19.932, 8.666, 19.247], [-8.317, 10.519, 19.235], [-11.104, 10.83, 19.263], [-13.883, 11.149, 19.249], [-16.667, 11.455, 19.233], [-15.386, 1.852, 19.248], [-10.614, 13.924, 19.239], [-9.337, 4.328, 19.245], [-12.101, 4.64, 21.373], [-14.877, 4.949, 21.373], [-17.654, 5.259, 21.373], [-6.05, 7.117, 21.373], [-8.826, 7.426, 21.373], [-11.602, 7.736, 21.373], [-14.378, 8.046, 21.373], [-17.155, 8.355, 21.373], [-19.931, 8.665, 21.373], [-8.327, 10.523, 21.373], [-11.103, 10.832, 21.373], [-13.88, 11.142, 21.373], [-16.656, 11.452, 21.373], [-15.376, 1.853, 21.373], [-10.605, 13.929, 21.373], [-9.325, 4.33, 21.373], [-13.738, 3.246, 21.373], [-16.515, 3.556, 21.373], [-7.188, 8.82, 21.373], [-7.687, 5.723, 21.373], [-10.464, 6.033, 21.373], [-13.24, 6.343, 21.373], [-16.016, 6.652, 21.373], [-18.792, 6.962, 21.373], [-9.466, 12.226, 21.373], [-9.965, 9.129, 21.373], [-12.741, 9.439, 21.373], [-15.517, 9.749, 21.373], [-18.293, 10.058, 21.373], [-4.911, 5.414, 21.373], [-12.242, 12.535, 21.373], [-10.962, 2.937, 21.373], [-10.962, 2.937, 23.485], [-13.739, 3.246, 23.485], [-16.515, 3.556, 23.485], [-4.911, 5.414, 23.485], [-7.687, 5.723, 23.485], [-10.464, 6.033, 23.485], [-13.24, 6.343, 23.485], [-16.016, 6.652, 23.485], [-18.792, 6.962, 23.485], [-7.188, 8.82, 23.485], [-9.965, 9.129, 23.485], [-12.741, 9.439, 23.485], [-15.517, 9.749, 23.485], [-18.293, 10.058, 23.485], [-9.466, 12.226, 23.485], [-12.242, 12.535, 23.485], [-12.101, 4.64, 23.485], [-14.877, 4.949, 23.485], [-17.654, 5.259, 23.485], [-6.05, 7.117, 23.485], [-8.826, 7.426, 23.485], [-11.602, 7.736, 23.485], [-14.378, 8.046, 23.485], [-17.155, 8.355, 23.485], [-19.931, 8.665, 23.485], [-8.327, 10.523, 23.485], [-11.103, 10.832, 23.485], [-13.88, 11.142, 23.485], [-16.656, 11.452, 23.485], [-15.376, 1.853, 23.485], [-10.605, 13.929, 23.485], [-9.325, 4.33, 23.485]]}, "run_times": ["search of a film's placings with PET-MAD (248 atoms): 171 s on 16 vCPUs (AMD EPYC).", "r²SCAN+rVV10 relaxation of a slab, 5 runs (120 to 248 atoms): 61 to 1,260 s each on 16 vCPUs (AMD EPYC).", "r²SCAN+rVV10 levels of a slab (248 atoms): 164 s on 16 vCPUs (AMD EPYC)."]}